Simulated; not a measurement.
{"formula": "CrRhGeO6", "space_group": "P4_2nm", "property": "lattice thermal conductivity", "of": {"temperature_K": 600}, "method": {"name": "the phonons' Boltzmann equation with three-phonon, four-phonon and isotope scattering but none by electrons or spins, and wave-like tunnelling between branches, on forces from r²SCAN+U", "program": "The DFT code, phono3py 4.13 and FourPhonon 1.3, with our own scripts for the force constants", "known_error": "In our test of r²SCAN near 300 K on 44 crystals that are bonded in three dimensions, it lay typically 13% above single crystals' measured values and 50% above polycrystals', and one in ten was off by a factor of 2. None of those was a metal or a magnet, or held hydrogen."}, "notes": ["The conductivity is a mean over directions, for the perfect lattice as it is at 0 K, whether or not that survives to this temperature.", "The force constants were fitted to the forces in 78 randomly displaced supercells, without the long-range forces of Born charges, which need a gap.", "The forces are those of the ferrimagnetic state that was calculated, at 0 K. Heat that the spins carry is left out, and so is their scattering of phonons. That scattering would lower the lattice's part, above all where the spins are disordered.", "The strongest bonds set the cubic forces' share, which says little of a loosely held atom.", "The carriers' medians are weighted by the heat that each mode carries, and that of the free path needn't be the product of the other two. These medians follow whichever modes still carry the heat, so more scattering can raise them.", "Branches are counted from the lowest at each wavevector.", "The phonons' mesh has 405 wavevectors, and a listed mode's share of the heat is that of all its equivalent wavevectors together. The modes nearest Γ also stand for the longer waves that the mesh misses, so their shares, and those of the lowest frequencies, depend on the mesh.", "Tunnelling between branches is in the conductivity, and is left out of the shares of the heat and of the medians.", "The crystal is taken as perfectly ordered, and any mixing of its elements on one kind of site, as in a solid solution, would usually lower the conductivity, and greatly if their masses differ widely.", "An element's sites are numbered in the order in which the structure lists them.", "The heat capacity and the diffusivity too are the vibrations' alone.", "The supercells' electrons are smeared by 0.2 eV, which weakens any anomaly that comes from the Fermi surface.", "Wavevectors q are in the reciprocal axes of the conventional cell.", "The remaining notes are on the crystal's structure and ground state.", "r²SCAN+U can choose the wrong magnetic order, or give one to a crystal that really has none."], "caution": "Some of these results are doubtful; see the notes after them.", "values": {"conductivity_W_per_m_K": 15, "conductivity_by_axis_W_per_m_K": {"a": 14, "b": 14, "c": 17}, "isotopically_pure_conductivity_W_per_m_K": 15, "conductivity_in_100_nm_grains_W_per_m_K": 9.6, "conductivity_by_axis_within_one_100_nm_grain_W_per_m_K": {"a": 9.2, "b": 9.2, "c": 11}, "frequency_below_which_heat_is_carried_in_100_nm_grains_cm-1": {"50%": 133, "90%": 261}, "percent_of_heat_by_the_lowest_three_branches_in_100_nm_grains": 63, "lattice_thermal_diffusivity_mm2_per_s": 3.8, "isochoric_heat_capacity_MJ_per_m3_K": 3.84, "heat_carriers": {"median_free_path_nm": 40, "median_speed_km_per_s": 4.3, "median_lifetime_ps": 7.4, "percent_of_heat_capacity_that_carries_half_the_heat": 0.93}, "frequency_below_which_heat_is_carried_cm-1": {"50%": 104, "90%": 222}, "percent_of_heat_by_frequency_cm-1": {"0 to 50": 14, "50 to 100": 34, "100 to 150": 28, "150 to 200": 12, "200 to 250": 5, "250 to 300": 4, "over 300": 4}, "percent_of_heat_by_branch": {"1": 33, "2": 18, "3": 23, "4": 4, "5": 7, "6": 2, "7 to 54": 14}, "modes_that_carry_the_most_heat": [{"branch": 3, "at": "q = (1/9, 0, 1/5)", "equivalent_wavevectors": 8, "frequency_cm-1": 92, "speed_km_per_s": 8.2, "lifetime_ps": 15, "percent_of_heat": 5.2}, {"branch": 3, "at": "q = (1/9, 0, 0)", "equivalent_wavevectors": 4, "frequency_cm-1": 60, "speed_km_per_s": 7.1, "lifetime_ps": 26, "percent_of_heat": 4.2}, {"branch": 3, "at": "q = (0, 0, 1/5)", "equivalent_wavevectors": 2, "frequency_cm-1": 67, "speed_km_per_s": 8.9, "lifetime_ps": 37, "percent_of_heat": 4.0}, {"branch": 1, "at": "q = (1/9, 0, 1/5)", "equivalent_wavevectors": 8, "frequency_cm-1": 48, "speed_km_per_s": 4.3, "lifetime_ps": 38, "percent_of_heat": 3.6}, {"branch": 1, "at": "q = (1/9, 0, 0)", "equivalent_wavevectors": 4, "frequency_cm-1": 39, "speed_km_per_s": 4.6, "lifetime_ps": 46, "percent_of_heat": 3.1}, {"branch": 1, "at": "q = (1/9, 1/9, 1/5)", "equivalent_wavevectors": 8, "frequency_cm-1": 49, "speed_km_per_s": 4.0, "lifetime_ps": 29, "percent_of_heat": 2.2}, {"branch": 1, "at": "q = (2/9, 1/9, 1/5)", "equivalent_wavevectors": 16, "frequency_cm-1": 77, "speed_km_per_s": 4.7, "lifetime_ps": 13, "percent_of_heat": 2.2}, {"branch": 3, "at": "q = (1/9, 1/9, 1/5)", "equivalent_wavevectors": 8, "frequency_cm-1": 119, "speed_km_per_s": 7.7, "lifetime_ps": 6.5, "percent_of_heat": 1.8}], "heat_capacity_weighted_anharmonic_linewidth_percent_of_frequency": 1.8, "cubic_forces_at_classical_thermal_displacements_percent_of_harmonic": 18, "four_phonon_percent_of_heat_carrying_phonons_scattering": 5, "tunnelling_percent_of_conductivity": 4}, "structure": {"cell": {"a": 4.442, "c": 8.922}, "sites": [["Cr", "2a", 0, 0, 0], ["Rh", "2a", 0, 0, 0.334], ["Ge", "2a", 0, 0, 0.6676], ["O", "4c", 0.1909, 0.1909, 0.8315], ["O", "4c", 0.1959, 0.1959, 0.5052], ["O", "4c", 0.2003, 0.2003, 0.1627]], "relaxed_in": "r²SCAN+U (U = 1 eV on Cr)", "starting_structure": "a calculated one from the Alexandria database"}, "ground_state": {"method": "r²SCAN+U", "program": "dft", "energy_above_hull_meV_per_atom": 31, "magnetic_order": "ferrimagnetic"}, "notes_on_the_results": {"notes": ["In r²SCAN+U the crystal has no gap, or one of under 0.1 eV. Heat that electrons carry, which is most of a good metal's, is left out, and so is their scattering of phonons. In our test, InAs, InSb and black phosphorus, whose calculated gaps are under 0.1 eV, came within 13% of their measured conductivities. Cu, TiC and θ-TaN came within 15% of the lattice's part in published calculations that have that scattering, but W was 4 times as high. Al was about 2 to 3.5 times as high as published even without it. TiN, HfN, TaC and NbC, which were checked for their high values, were 4 to 9 times as high as published lattice parts.", "The conductivity would be 5% higher without four-phonon scattering, and 1% higher in the relaxation-time approximation.", "Our own correction for the longest sound waves, which phono3py's mesh samples poorly, gives 13% of the conductivity.", "The grains' walls are taken to scatter every phonon. The conductivity in grains includes 0.62 W/(m K) of tunnelling, which was calculated again with the walls' scattering added to the modes' widths. The values by axis within one grain include tunnelling.", "Tunnelling isn't calculated again for the mean values without four-phonon scattering and with one isotope of each element, but is held at 0.62 W/(m K).", "By the fitted force constants, the lowest optical mode at Γ is 152 cm⁻¹, moving the atoms mostly perpendicular to c, with 100% of its kinetic energy on O (37% on O3 and 32% on O1); and the lowest mode of the waves that double the cell, at Z, is 83 cm⁻¹, moving the atoms mostly perpendicular to c, with 30% of its kinetic energy on Rh, 27% on O, 26% on Ge and 16% on Cr. A mode can be low because its atoms are heavy, so these shares needn't show which atom is held most loosely.", "A separate calculation of its harmonic spectrum, by frozen waves, found no imaginary mode at its own wavevectors.", "The remaining notes are on the crystal's structure and ground state.", "The crystal comes out as a metal with its U, which suits insulators: a U favours moments, and an order of charges or orbitals that would open a gap can be missed.", "The ground state leaves out spin–orbit coupling, which is strong on Rh, and can change or remove the moments, and with them the order and any gap."]}, "run_times": {"this_property": ["Drawing of randomly displaced supercells: 3 s on 4 vCPUs (AMD EPYC).", "r²SCAN+U single point, 82 runs (spin-polarised): from 39 s (54 atoms, 36 k-points) to 4.7 min (90 atoms, 4×4×4 k-mesh) on 16 vCPUs, summing to 2.6 h.", "phono3py and FourPhonon, phonon Boltzmann transport with three-phonon scattering and randomly sampled four-phonon processes, after a fit of force constants to given forces (18 atoms, 405 three-phonon q-points): 3.5 min on 16 vCPUs (Intel Xeon).", "Together these used 43 vCPU-hours."]}}